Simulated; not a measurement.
{"formula": "InSe", "space_group": "I4/mmm", "property": "Seebeck coefficient against doping and temperature", "of": {"carriers": "holes"}, "method": {"name": "Boltzmann equation at a constant relaxation time, on HSE06's bands with spin–orbit coupling, as our own script fitted them to its levels and r²SCAN's", "program": "The DFT code and BoltzTraP2 26.3.1", "known_error": "In our tests on five undoped semimetals at 300 K, it had the wrong sign in two, and missed the measured coefficients by 8 to 79 μV/K, while it gave another, Fe₂VAl, a false gap of about 1 eV. In later tests with the DFT code on ScAs and WSi₂, whose bands overlap by over 1 eV, it had the right signs, and missed their small coefficients by up to 7 μV/K. In our tests on 16 doped crystals with gaps under 1 eV in r²SCAN, it missed 66 measured coefficients by 20 μV/K in the median, and nine in ten by under 70."}, "notes": ["BoltzTraP2 interpolated the bands from 553 k-points that symmetry leaves distinct, and misses further points near the edges by about 1 meV.", "Each mass is that of one parabolic band with as many holes and the same conductivity or Seebeck coefficient. Those are of the holes alone, and count the undoped crystal's own among them.", "The values without an axis are for grains of all orientations side by side.", "While one sign of carrier conducts, the coefficient depends on how the relaxation time changes with energy, and not on its length. The second set of values has scattering in proportion to the density of states, which in doped crystals missed measurements by more, nearly always falling short, and sometimes had the wrong sign.", "Doping only moves the Fermi level in the static crystal's bands, which is crude at 10²¹ per cm³. Phonon drag and polarons are left out, and whether the crystal can be so doped or so heated isn't calculated."], "caution": "Some of these results are doubtful; see the notes after them.", "structure": {"cell": {"a": 4.173, "c": 11.504}, "sites": [["In", "4e", 0, 0, 0.1228], ["Se", "4e", 0, 0, 0.3528]], "relaxed_in": "r²SCAN", "starting_structure": "a calculated one from the Materials Cloud three-dimensional crystals database, as copied in the data set Massive Atomic Diversity"}, "values": {"net_doping_per_cm3": [1e+18, 1e+19, 1e+20, 1e+21], "seebeck_coefficient_microvolt_per_K": {"300 K": [136, 223, 85, 34], "600 K": [-20, 78, 157, 69], "900 K": [-39, -8, 156, 101]}, "seebeck_coefficient_with_scattering_by_density_of_states_microvolt_per_K": {"300 K": [140, 169, 36, 16], "600 K": [-18, 49, 77, 20], "900 K": [-58, -40, 60, 27]}, "seebeck_coefficient_by_axis_microvolt_per_K": {"a": {"300 K": [318, 229, 85, 34], "600 K": [181, 221, 161, 69], "900 K": [131, 154, 200, 102]}, "c": {"300 K": [-218, 188, 85, 34], "600 K": [-239, -186, 132, 66], "900 K": [-213, -205, -11, 95]}}, "conductivity_over_relaxation_time_1e18_per_ohm_m_s": {"300 K": [0.29, 1.3, 11, 63], "600 K": [2.4, 2.6, 9.8, 62], "900 K": [6.7, 6.6, 10, 60]}, "conductivity_over_relaxation_time_by_axis_1e18_per_ohm_m_s": {"a": {"300 K": [0.29, 1.6, 14, 81], "600 K": [1.9, 2.5, 12, 79], "900 K": [5.1, 5.4, 12, 76]}, "c": {"300 K": [0.3, 0.58, 4.7, 29], "600 K": [3.5, 2.7, 4.4, 28], "900 K": [9.9, 9.0, 6.3, 26]}}, "undoped_seebeck_coefficient_microvolt_per_K": {"300 K": -13, "600 K": -32, "900 K": -42}, "undoped_seebeck_coefficient_with_scattering_by_density_of_states_microvolt_per_K": {"300 K": 26, "600 K": -26, "900 K": -60}, "undoped_seebeck_coefficient_by_axis_microvolt_per_K": {"a": {"300 K": 275, "600 K": 173, "900 K": 129}, "c": {"300 K": -314, "600 K": -243, "900 K": -214}}, "undoped_conductivity_over_relaxation_time_1e18_per_ohm_m_s": {"300 K": 0.26, "600 K": 2.5, "900 K": 6.7}, "undoped_conductivity_over_relaxation_time_by_axis_1e18_per_ohm_m_s": {"a": {"300 K": 0.2, "600 K": 1.9, "900 K": 5.1}, "c": {"300 K": 0.39, "600 K": 3.6, "900 K": 10}}, "undoped_carriers_of_each_sign_per_cm3": {"300 K": 1e+18, "600 K": 1e+19, "900 K": 3.2e+19}, "fermi_level_below_the_valence_band_top_eV": {"300 K": [-0.05, 0.0, 0.12, 0.35], "600 K": [-0.06, -0.04, 0.09, 0.34], "900 K": [-0.07, -0.06, 0.04, 0.32]}, "conductivity_mass_in_electron_masses": {"300 K": [0.22, 0.22, 0.26, 0.44], "600 K": [0.26, 0.26, 0.29, 0.45], "900 K": [0.32, 0.32, 0.34, 0.47]}, "seebeck_mass_in_electron_masses": {"300 K": [0.58, 0.58, 0.65, 1.1], "600 K": [0.67, 0.67, 0.75, 1.2], "900 K": [0.82, 0.82, 0.87, 1.2]}, "highest_power_factor_over_relaxation_time_1e10_W_per_m_K2_s": {"300 K": 9.1, "600 K": 31, "900 K": 61}, "doping_at_that_power_factor_per_cm3": {"300 K": 5e+20, "600 K": 6e+20, "900 K": 1e+21}, "seebeck_coefficient_at_that_power_factor_microvolt_per_K": {"300 K": 48, "600 K": 88, "900 K": 101}, "with_a_coefficient_of_at_least_100_microvolt_per_K": {"highest_power_factor_over_relaxation_time_1e10_W_per_m_K2_s": {"300 K": 8.4, "600 K": 30}, "doping_at_that_power_factor_per_cm3": {"300 K": 4e+19, "600 K": 4e+20}, "seebeck_coefficient_at_that_power_factor_microvolt_per_K": {"300 K": 128, "600 K": 101}}, "gap_of_these_bands_eV": 0.13}, "ground_state": {"method": "r²SCAN", "program": "dft", "energy_above_hull_meV_per_atom": 76, "magnetic_order": "none"}, "notes_on_the_results": {"notes": ["The bands are r²SCAN's, corrected by a fit to HSE06's own levels at 54 k-points. Near the edges the fit misses a point that is left out of it by about 1 meV, on average.", "The bands have a gap of 0.13 eV, against an overlap of 0.10 eV in r²SCAN with spin–orbit coupling. A narrow gap or an overlap can change much with the method, and these results with it.", "Within 0.3 eV of their top, the valence bands have maxima at a point near k = (0.39, 0, 0.01) (4 valleys). Here k is in the reciprocal axes of the conventional cell. Valleys with a barrier of under 15 meV between them count as one.", "If the real crystal has a gap, even HSE06 may leave it too narrow or closed, since the structure was relaxed without one, which can move the bonds that set it.", "The undoped crystal's own electrons and holes change the coefficient by 10 μV/K or more up to 10¹⁸ per cm³ at 300 K, up to 10¹⁹ at 600 K and up to 10²⁰ at 900 K, and the second set's often at heavier doping and lower temperature too. Those values, of which some even have their sign reversed, hang on the gap, and on giving electrons and holes the same relaxation time.", "The undoped values hang on the gap, and the coefficient above all on the assumption that electrons and holes have the same relaxation time. At 300 K the two sets disagree even in its sign, so the bands alone don't settle it.", "The highest power factor is sought among the dopings of 10¹⁷ to 10²¹ per cm³ that give the coefficient the carriers' own sign, and leave the Fermi level within 0.5 eV of the gap. At 900 K it is still rising at one of those limits. At 300 and 600 K its coefficient is under 100 μV/K in size, so the carriers' own conduction of heat would leave a poor thermoelectric.", "The remaining notes are on the crystal's structure and ground state.", "The crystal lies 76 meV per atom above another structure of this formula, one from the Materials Project in space group P6_3/mmc.", "The ground state's bands, in r²SCAN, touch or overlap only slightly, and that functional can close a real gap."]}, "run_times": {"this_property": ["r²SCAN+SOC single point with band energies, 6 runs (4 atoms, 512 k-points): from 9 s (bands at 48 k-points) to 17 s (bands at 129 k-points) on 16 vCPUs (AMD EPYC), summing to 75 s.", "r²SCAN+SOC single point with band energies, 2 runs (4 atoms, 512 k-points): 15 s (bands at 6 k-points) and 17 s (bands at 12 k-points) on 4 vCPUs (AMD EPYC).", "Gaussian-process model of a hybrid's correction to the bands, 3 runs: 2 s each on 4 vCPUs (Intel Xeon), summing to 6 s.", "HSE06+SOC single point with band energies, 2 runs (4 atoms, 75 k-points, light settings): 52 s (bands at 23 k-points) and 55 s (bands at 19 k-points) on 16 vCPUs (AMD EPYC).", "BoltzTraP2, band interpolation and Boltzmann transport (4 atoms, 3 bands, 553 irreducible k-points): 19 s on 4 vCPUs (Intel Xeon).", "BoltzTraP2, band interpolation and search for valleys (4 atoms, 3 bands, 553 irreducible k-points): 18 s on 4 vCPUs (Intel Xeon).", "Together these used 54 vCPU-minutes."]}}